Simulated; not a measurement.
{"formula": "Ca5PuS6", "space_group": "C2/m", "property": "orbital make-up of the electronic states", "method": {"name": "r²SCAN, with Löwdin's projections of the states", "program": "our DFT code", "known_error": "In our tests on 61 crystals, our DFT code and VASP agreed within 0.05 eV on a centre and 1 point on a share nine times in ten, but another choice of orbitals often changes a share by 10 to 60% of itself, and typically moves a centre by 0.1 eV, or by 0.3 for an early metal's d and 0.7 for a metal's p."}, "notes": ["Our DFT code projects the states on free atoms' orbitals, made orthogonal by Löwdin's method, and our own script averages over energy, so counts and shares are approximate.", "A shell's centre is the mean energy of the middle 80% of its filled states, over all its element's atoms, and its marks are the means around their 10% and 90% points. Its count includes its share of the bonds, so a formally empty shell has one too.", "Energies are from the Fermi level, and states are counted down to −12 eV, or −17 for Pu 6d and S 3p. A shell may have gaps between its marks, so its centre is a mean and needn't be a level. Weight in a distant band can pull a mark far out, and the centre too.", "In reality the 5f states of Pu are much changed by spin–orbit coupling and by correlation, which are left out, so their figures are only a rough guide.", "Densities of states are of both spins, and are converged to about 5%, except beside narrow peaks and in dips. Those at the Fermi level are averaged over about 0.1 eV, so beside a steep edge they take in its tail.", "The rest of the states lies in shells that aren't named, such as most elements' outer s, or in no orbital, as between the atoms. Most metals' empty p shells aren't projected on, so their neighbours' counts and shares take in part of that weight.", "The empty d shell of Ca is projected on for the shares, and not for the counts.", "The d shells of Ca and Pu are wide enough to take in part of the neighbours' states, so their weight in the filled states and at the Fermi level can be too high.", "The remaining notes are on the crystal's structure and ground state.", "A partly filled 5f shell has several states in r²SCAN, and a calculation can end in one that is up to 0.1 eV per atom above the lowest, with another gap and another ranking of the magnetic orders. In our tests, r²SCAN's volumes for metals with moments on plutonium ran from 6% too small to 10% too large.", "The ground state's moments on plutonium are the spins alone, without the orbital moments that spin–orbit coupling brings. The real moments on plutonium, and their order, may be quite different, and in many such metals they vanish.", "DFT can miss strong correlation in the 5f bands of plutonium, so the real states at the Fermi level may be quite different.", "r²SCAN can give a metal moments that are too large, or that the real one lacks, and can choose the wrong order."], "caution": "The crystal's structure or ground state is in some doubt; see the notes after the results.", "values": {"filled_shells": {"Pu 6d": {"electrons_per_atom": 2.0, "centre_eV": null, "lower_mark_eV": null, "upper_mark_eV": -2.7}, "Pu 5f": {"electrons_per_atom": 5.7, "centre_eV": -0.83, "lower_mark_eV": -2.0, "upper_mark_eV": -0.3}, "S 3p": {"electrons_per_atom": 5.2, "centre_eV": -4.43, "lower_mark_eV": -5.5, "upper_mark_eV": -3.7}}, "states_at_the_fermi_level_per_eV_per_atom": 0.39, "mean_states_per_eV_per_atom_in_ranges_from_the_fermi_level": {"−1.5 to 0 eV": 0.33, "−0.3 to 0 eV": 0.26, "0 to 0.3 eV": 0.27, "0 to 1.5 eV": 0.36}, "shares_at_the_fermi_level_percent": {"Pu 5f": 66, "Ca 3d": 21, "Pu 6d": 7, "S 3p": 3, "the rest": 3}, "states_at_the_fermi_level_per_eV_per_atom_of_its_element": {"Ca 3d": 0.2, "Pu 6d": 0.31, "Pu 5f": 3.11, "S 3p": 0.023}}, "structure": {"cell": {"a": 6.984, "b": 12.119, "c": 6.995, "beta": 109.52}, "sites": [["Ca", "2a", 0, 0, 0], ["Ca", "4g", 0, 0.3332, 0], ["Ca", "4h", 0, 0.167, 0.5], ["Pu", "2d", 0, 0.5, 0.5], ["S", "4i", 0.2488, 0, 0.7509], ["S", "8j", 0.2509, 0.3327, 0.7509]], "relaxed_in": "r²SCAN", "starting_structure": "a calculated one from the Alexandria database"}, "ground_state": {"method": "r²SCAN", "program": "our DFT code", "energy_above_hull_meV_per_atom": 43, "magnetic_order": "ferromagnetic", "kind_of_order_is_decided_in_this_method": false}, "notes_on_the_results": {"notes": ["Part of Pu 6d lies far down, among the s bands, which pull its lower mark down to −14.2 eV, and can pull its centre too, which comes out at −6.52 eV, so neither is given as a value.", "Within 1.5 eV of the Fermi level the density of states, per eV and atom and averaged over about 0.1 eV, is highest (0.82) at −0.55 eV. It stays above half of that from −0.62 to −0.43 eV. Unaveraged, it is under 0.002, as in a gap or a very light band, from about −3.08 to −1.28 eV.", "The remaining notes are on the crystal's structure and ground state.", "The magnetic order is undecided, since the lowest states are too close to rank with confidence."]}, "run_times": {"this_property": ["Our DFT code, r²SCAN single point with density of states, 2 runs (12 atoms, 6×6×6 k-mesh, 1,440-point k-mesh for the density of states, spin-polarised): 4.2 to 9.8 min each on 16 vCPUs (Intel Xeon).", "Of these, the runs added for the analysis of the shells (methods run: r²SCAN) used 2.6 vCPU-hours.", "Of these, the runs added for the analysis of the Fermi level (methods run: r²SCAN) used 67 vCPU-minutes.", "A calculation may also rest on runs that weren't added for it."]}}